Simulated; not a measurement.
{"title": "HF breaking the last Ge–Si back bond of (*Si)GeH₃, on Si(111), with one H on each top Si atom", "sort": "cleavage of the last back bond", "process": "chemical etching, by neutral molecules or atoms in a vacuum, with no ions, light or solvent", "equation": "(*Si)GeH₃ + HF(g) → *SiH + GeH₃F(g)", "notation": "A star marks an atom that is bound to the rest of the solid, a dot a dangling bond, and (g) one molecule or atom in the gas.", "surface": "Si(111), with one H on each top Si atom. In place of one H, a further Ge atom with H, H and H was bound to the surface.", "molecules": ["HF, hydrogen fluoride"], "series": [{"series": "A molecule breaks one of a surface atom's bonds (the proton's relay: none; the surface: Si(111), with one H on each top Si atom; the site: 1; the bond: to *Si (a back bond); the atom's end groups: H₃; the atom's bonds to the solid: 1; the added atom: Ge)", "what_changes": "the etchant", "here": "HF"}, {"series": "A molecule breaks one of a surface atom's bonds (the etchant: HF; the surface: Si(111), with one H on each top Si atom; the site: 1; the bond: to *Si (a back bond); the atom's end groups: H₃; the atom's bonds to the solid: 1; the added atom: Ge)", "what_changes": "the proton's relay", "here": "none"}, {"series": "A molecule breaks one of a surface atom's bonds (the etchant: HF; the proton's relay: none; the surface: Si(111), with one H on each top Si atom; the site: 1; the bond: to *Si (a back bond); the atom's bonds to the solid: 1; the added atom: Ge)", "what_changes": "the atom's end groups", "here": "H₃"}], "method": {"slab": "The slab was cut from the bulk crystal, with 3 bilayers and an H-capped back. The lowest bilayer and its H are held. For this record DFT relaxed all but the 27 held atoms of the slab's 75 (GeSi₅₄H₂₀), in a periodic cell of 11.53 by 11.53 Å at 120° (1.15 nm²) that is 27.5 Å high.", "dft": "Plane-wave PAW DFT in our DFT code, with a cutoff of 570 eV (around which the plane waves fade out), a 2×2 mesh of k-points shifted from Γ by 0.5 and 0.5 of a step, Gaussian smearing of 0.01 eV and a dipole correction. Each gas is one molecule in a box, at the same cutoff. Structures were converged on r²SCAN+rVV10's own forces, to 0.03 eV/Å unless a doubt says otherwise, by our optimiser, in which a learned potential only chooses the next point. Each energy is then a single point with a search for lower electronic states, magnetic ones included. The values in HSE06-D3(BJ), rev-vdW-DF2, RPBE and ωB97M-V are such single points on r²SCAN+rVV10's structures, and not those methods' own minima or saddles. RPBE has no dispersion term, so can put a state that dispersion binds, as it does a large adsorbed molecule, far too high. VASP 6.6.1 repeated r²SCAN+rVV10's single points, with its own PAW datasets and a cutoff of 600 eV.", "search": "Paths were searched with the potential PET-MAD (PET-MAD-S 1.6, learned from r²SCAN without spin), with D3(BJ) added. From 1 choice of reacting atoms it relaxed 112 poses with the bonds half made, tried to climb from 16 of them to saddles, and drove the bonds from 10 other starts, and found 26 paths, repeats included. 3 of the lowest paths were then tried in DFT. The record gives one that runs downhill from the gas if there is one, and otherwise the lowest, preferring those without side reactions. Each saddle has a negative curvature in DFT, and was followed down on both sides. A lower path, or another reaction altogether, may exist. Any barrier between the gas and the path's start wasn't searched for in DFT. Beside those counts, a second search from 39 new starts, with another learned potential, offered DFT two further paths. The lowest product was also sought by a second search, from new starts.", "clusters": "A value “on a cluster” is the slab's in ωB97M-V, plus the named method's less ωB97M-V's on H13FGeSi4, which is cut from each structure around the reacting atoms, with H on its 9 cut bonds. A gas is its own cluster. Those runs are our DFT code's, all-electron and scalar-relativistic, with the functionals in x2c-TZVPPall with added diffuse functions, and with no counterpoise correction. CCSD(T) is on restricted Hartree–Fock orbitals, with a frozen core and frozen natural orbitals, in x2c-TZVPPall, and MP2 adds the step to x2c-QZVPPall with diffuse functions, without extrapolating. Whatever the cluster leaves out, such as most of a molecule's binding by dispersion, stays the hybrid's. As a test of the cut, the change from r²SCAN+rVV10 to ωB97M-V in the barrier differs by 0.02 eV between cluster and slab, or 1% of that value.", "zero_point_terms": "They are harmonic, from the vibrations of 10 atoms at and around the reacting bonds, with all the others held.", "warnings": "The optimiser's points go through the program's interface for dynamics, which can warn of a trajectory's energy whenever the search jumps to an unrelated structure. A real change of electronic state at a given structure shows against its single point, and is then listed as a doubt."}, "known_errors": ["Where 17 saddles from the same search were set against experiments, mostly for small molecules on silicon and metals, r²SCAN+rVV10's energy from the gas was off by 0.38 eV on average (70% of their mean size), and too low in 16. Against seven measured activation energies of eliminations from silanes, halodisilanes and germanes in the gas, r²SCAN+rVV10 with zero-point terms was off by 0.18 eV on average (8%), and missed our mark on the changes between like reactions (0.28 eV off, or about 100% of their mean size). On those molecules ωB97M-V (7%) and CCSD(T) (5%) met our marks. The highest step of one atom's removal didn't predict the measured activation energies of eight whole etches of Si and SiO₂, and missed our mark. Three of those, all by halogens or their atoms, had a stage for which no path to a stable product was found, and the other five were off by 0.8 eV on average (about 80%).", "In a random 44 steps with a whole barrier, a harder search from another seed moved that by a mean 0.04 eV (3%), and lowered no highest saddle by over 0.05 eV, but in two it found only a barrier 0.3 or 0.5 eV (5 or 48%) higher. Of eight with a partial or stray path, it lowered one by 1.05 eV (75% of those barriers' mean). Of 11 with no barrier, it gave a saddle in one. ", "Energies are electronic ones, extrapolated to no smearing, with no zero-point, thermal or entropy terms and no spin–orbit coupling. They hold for this slab and coverage, and the slab's size wasn't varied for this case."], "reacting_bonds": {"mechanism_searched": "The reacting Ge atom gains F, and the Si atom from which it parts gains H.", "site_and_mechanism": "directly", "bonds_to_form": ["Ge72–F76", "Si46–H77"], "bonds_to_break": ["F76–H77", "Ge72–Si46"]}, "outcome": "One saddle was found on the path.", "values": [{"quantity": "barrier", "definition": "The energy of the saddle less that of the path's start.", "eV": {"r²SCAN+rVV10": 1.86, "CCSD(T) on a cluster": 2.23, "HSE06-D3(BJ)": 2.03, "rev-vdW-DF2": 1.78, "RPBE": 1.9, "ωB97M-V": 2.07, "r²SCAN+rVV10 in VASP": 1.87}, "agreement": "The slab's 4 methods with dispersion span 0.29 eV, or 16% of r²SCAN+rVV10's value.", "zero_point_term_to_add_eV": {"r²SCAN+rVV10": -0.11}}, {"quantity": "saddle's energy from the gas", "definition": "The energy of the saddle less that of the reactants apart. It's negative where the saddle lies below the gas's level.", "eV": {"r²SCAN+rVV10": 1.7, "CCSD(T) on a cluster": 2.11, "HSE06-D3(BJ)": 1.88, "rev-vdW-DF2": 1.63, "RPBE": 1.91, "ωB97M-V": 1.94, "r²SCAN+rVV10 in VASP": 1.71}, "agreement": "The slab's 4 methods with dispersion agree on the sign, and span 0.31 eV, or 18% of r²SCAN+rVV10's value. RPBE, without dispersion, has the same sign as r²SCAN+rVV10.", "zero_point_term_to_add_eV": {"r²SCAN+rVV10": -0.07}}, {"quantity": "reverse barrier", "definition": "The energy of the saddle less that of the path's end.", "eV": {"r²SCAN+rVV10": 1.85, "CCSD(T) on a cluster": 2.19, "HSE06-D3(BJ)": 1.86, "rev-vdW-DF2": 1.75, "RPBE": 2.07, "ωB97M-V": 2.1, "r²SCAN+rVV10 in VASP": 1.84}, "agreement": "The slab's 4 methods with dispersion span 0.35 eV, or 19% of r²SCAN+rVV10's value.", "zero_point_term_to_add_eV": {"r²SCAN+rVV10": -0.09}}, {"quantity": "adsorption energy", "definition": "The energy of the path's start less that of the reactants apart. It's negative where the gas binds, before it reacts. Only places near the reacting sites were searched.", "eV": {"r²SCAN+rVV10": -0.16, "CCSD(T) on a cluster": -0.12, "HSE06-D3(BJ)": -0.15, "rev-vdW-DF2": -0.15, "RPBE": 0.01, "ωB97M-V": -0.13, "r²SCAN+rVV10 in VASP": -0.17}, "agreement": "The slab's 4 methods with dispersion agree on the sign, and span 0.03 eV, or 19% of r²SCAN+rVV10's value.", "zero_point_term_to_add_eV": {"r²SCAN+rVV10": 0.04}}, {"quantity": "reaction energy", "definition": "The energy of the products apart less that of the reactants apart. It's negative where the step releases energy. The surface after was relaxed from this path's end, and may not be in its lowest form.", "eV": {"r²SCAN+rVV10": -0.04, "CCSD(T) on a cluster": 0.06, "HSE06-D3(BJ)": 0.21, "rev-vdW-DF2": 0.0, "RPBE": -0.22, "ωB97M-V": -0.02, "r²SCAN+rVV10 in VASP": -0.01}, "agreement": "The slab's 4 methods with dispersion disagree on the sign, and span 0.25 eV. RPBE, without dispersion, has the same sign as r²SCAN+rVV10. CCSD(T) on a cluster has the opposite sign to r²SCAN+rVV10.", "zero_point_term_to_add_eV": {"r²SCAN+rVV10": 0.01}}, {"quantity": "reaction energy before anything leaves", "definition": "The energy of the path's end less that of the reactants apart.", "eV": {"r²SCAN+rVV10": -0.15, "CCSD(T) on a cluster": -0.08, "HSE06-D3(BJ)": 0.02, "rev-vdW-DF2": -0.12, "RPBE": -0.16, "ωB97M-V": -0.16, "r²SCAN+rVV10 in VASP": -0.13}, "agreement": "The slab's 4 methods with dispersion lie on both sides of zero, and span 0.18 eV, or 120% of r²SCAN+rVV10's value. RPBE, without dispersion, has the same sign as r²SCAN+rVV10.", "zero_point_term_to_add_eV": {"r²SCAN+rVV10": 0.02}}, {"quantity": "desorption energy of what leaves", "definition": "The energy of the products apart less that of the path's end. It includes the surface's relaxation afterwards, and no barrier to it was searched for.", "eV": {"r²SCAN+rVV10": 0.11, "CCSD(T) on a cluster": 0.14, "HSE06-D3(BJ)": 0.19, "rev-vdW-DF2": 0.12, "RPBE": -0.06, "ωB97M-V": 0.14, "r²SCAN+rVV10 in VASP": 0.12}, "agreement": "The slab's 4 methods with dispersion agree on the sign, and span 0.08 eV, or 73% of r²SCAN+rVV10's value. RPBE, without dispersion, has the opposite sign to r²SCAN+rVV10.", "zero_point_term_to_add_eV": {"r²SCAN+rVV10": -0.01}}], "rate_constants": {"about": "log₁₀ of rates in s⁻¹ over one saddle at one site, by harmonic transition-state theory. Each takes its method's energies, and r²SCAN+rVV10's quantum vibrations of the atoms that the zero-point terms cover, with those under 50 cm⁻¹ raised to that. The spread is that of the methods with dispersion. It isn't the whole error, since tunnelling, other paths, anharmonic motion and the other atoms' entropy are left out. None is given where a barrier is too low for the theory, or from a molecule that the method binds by under 3kT. They haven't been checked against measurements, and aren't rates of growth or etching.", "tables": [{"of": "From the gas over the saddle. It's for a free site and an ideal gas at 1 Torr, and holds while adsorbed molecules mostly desorb again. None is given where they would mostly fill the site.", "rates": [{"celsius": 25, "log10_per_second": {"r²SCAN+rVV10": -24.4, "CCSD(T) on a cluster": -31.3, "HSE06-D3(BJ)": -27.5, "rev-vdW-DF2": -23.3, "RPBE": -28.0, "ωB97M-V": -28.5}, "spread_in_decades": 8.0}, {"celsius": 250, "log10_per_second": {"r²SCAN+rVV10": -12.7, "CCSD(T) on a cluster": -16.6, "HSE06-D3(BJ)": -14.5, "rev-vdW-DF2": -12.1, "RPBE": -14.8, "ωB97M-V": -15.0}, "spread_in_decades": 4.5}, {"celsius": 600, "log10_per_second": {"r²SCAN+rVV10": -6.3, "CCSD(T) on a cluster": -8.7, "HSE06-D3(BJ)": -7.4, "rev-vdW-DF2": -6.0, "RPBE": -7.6, "ωB97M-V": -7.7}, "spread_in_decades": 2.7}]}, {"of": "From the path's start over the saddle. The molecule can desorb instead, so this doesn't rank gases by how readily they react.", "rates": [{"celsius": 25, "log10_per_second": {"r²SCAN+rVV10": -17.9, "CCSD(T) on a cluster": -24.0, "HSE06-D3(BJ)": -20.7, "rev-vdW-DF2": -16.5, "RPBE": null, "ωB97M-V": -21.4}, "spread_in_decades": 7.5}]}, {"of": "Backwards from the path's end over the saddle. The molecule can desorb instead, so this doesn't rank gases by how readily they react.", "rates": [{"celsius": 25, "log10_per_second": {"r²SCAN+rVV10": -17.8, "CCSD(T) on a cluster": -23.5, "HSE06-D3(BJ)": -17.9, "rev-vdW-DF2": -16.1, "RPBE": null, "ωB97M-V": -22.0}, "spread_in_decades": 7.4}, {"celsius": 250, "log10_per_second": {"r²SCAN+rVV10": null, "CCSD(T) on a cluster": null, "HSE06-D3(BJ)": -5.0, "rev-vdW-DF2": null, "RPBE": null, "ωB97M-V": null}}]}]}, "notes": ["A separate search over sites and conformers found no product of this equation alone that lies more than 0.05 eV below this path's."], "states": {"about": "All of these are r²SCAN+rVV10's, unless a key names another method. An atom's number is its place in the cell, and a bonded neighbour is any atom within about 1.3 times the sum of the covalent radii, which at a saddle can be a mere contact. Energies count from the surface before the step, with any arriving gas far away. An imaginary wavenumber is from DFT's curvature along a direction that the optimiser's model gave, so its size is a lower limit. Stiff vibrations are the harmonic ones above 1300 cm⁻¹, of the atoms around the reacting bonds alone. Bader's charges are left out where their basins were doubtful, and on a slab with covalent bonds between like atoms, where their signs can mislead. Löwdin's are on another scale, and are too positive by the electrons that their orbitals miss, as their mean shows. A slab's gap and edges are those of the whole thin slab at its k-points, surface states and underside included, so they aren't the material's own. Those points omit Γ, so they can overstate even the slab's gap, and serve only to compare states. Where a molecule has no bound empty level, its LUMO is a state of its box. The dipole is the whole cell's, and is positive where its positive end is on top.", "in_order": [{"state": "the surface before the step", "is": "a minimum", "lengths_Å": {"Ge72–Si46": 2.38}, "stiff_vibrations_per_cm": [2122, 2135, 2136], "bonded_neighbours_Å": {"Si46": "Si37 2.35, Si45 2.35, Si43 2.35, Ge72 2.38", "Ge72": "H74 1.53, H75 1.53, H73 1.53, Si46 2.38"}, "loewdin_charges_e": {"Si46": 0.05, "Ge72": 0.24, "mean of all atoms": 0.04}, "gap_eV": {"r²SCAN+rVV10": 1.42, "HSE06-D3(BJ)": 1.85}, "band_edges_from_the_vacuum_eV": {"r²SCAN+rVV10": {"highest_filled": -5.04, "lowest_empty": -3.62}, "HSE06-D3(BJ)": {"highest_filled": -5.28, "lowest_empty": -3.43}}, "dipole_e_Å": 0.0}, {"state": "the arriving gas", "is": "a molecule of HF", "lengths_Å": {"F76–H77": 0.92}, "stiff_vibrations_per_cm": [4095], "bonded_neighbours_Å": {"F76": "H77 0.92", "H77": "F76 0.92"}, "loewdin_charges_e": {"F76": -0.46, "H77": 0.53, "mean of all atoms": 0.04}, "homo_lumo_gap_eV": {"r²SCAN+rVV10": 9.73, "HSE06-D3(BJ)": 10.74}}, {"state": "the path's start", "is": "a minimum", "energy_eV": -0.16, "lengths_Å": {"Ge72–F76": 4.11, "Si46–H77": 4.62, "F76–H77": 0.93, "Ge72–Si46": 2.38}, "stiff_vibrations_per_cm": [2122, 2135, 2144, 3830], "bonded_neighbours_Å": {"Si46": "Si45 2.35, Si37 2.35, Si43 2.35, Ge72 2.38", "Ge72": "H73 1.52, H75 1.53, H74 1.53, Si46 2.38", "F76": "H77 0.93", "H77": "F76 0.93"}, "loewdin_charges_e": {"Si46": 0.04, "Ge72": 0.24, "F76": -0.46, "H77": 0.49, "mean of all atoms": 0.04}, "gap_eV": {"r²SCAN+rVV10": 1.42, "HSE06-D3(BJ)": 1.85}, "dipole_e_Å": -0.19}, {"state": "the saddle", "is": "a saddle", "energy_eV": 1.7, "lengths_Å": {"Ge72–F76": 2.07, "Si46–H77": 1.73, "F76–H77": 1.29, "Ge72–Si46": 2.81}, "angles_deg": {"H77–F76–Ge72": 64, "Si46–Ge72–F76": 75, "F76–H77–Si46": 180, "Ge72–Si46–H77": 41}, "imaginary_wavenumber_per_cm": 1001, "stiff_vibrations_per_cm": [2037, 2164, 2195], "bonded_neighbours_Å": {"Si46": "H77 1.73, Si37 2.35, Si43 2.35, Si45 2.35, Ge72 2.81", "Ge72": "H74 1.52, H73 1.52, H75 1.54, H77 1.90, F76 2.07, Si46 2.81", "F76": "Ge72 2.07", "H77": "Si46 1.73, Ge72 1.90"}, "loewdin_charges_e": {"Si46": 0.02, "Ge72": 0.67, "F76": -0.51, "H77": 0.2, "mean of all atoms": 0.04}, "gap_eV": {"r²SCAN+rVV10": 1.43, "HSE06-D3(BJ)": 1.85}, "dipole_e_Å": -0.05}, {"state": "the path's end", "is": "a minimum", "energy_eV": -0.15, "lengths_Å": {"Ge72–F76": 1.74, "Si46–H77": 1.49, "F76–H77": 2.58, "Ge72–Si46": 4.6}, "stiff_vibrations_per_cm": [2162, 2170, 2179, 2184], "bonded_neighbours_Å": {"Si46": "H77 1.49, Si45 2.34, Si37 2.35, Si43 2.35", "Ge72": "H75 1.52, H73 1.52, H74 1.52, F76 1.74", "F76": "Ge72 1.74", "H77": "Si46 1.49"}, "loewdin_charges_e": {"Si46": 0.15, "Ge72": 0.91, "F76": -0.51, "H77": -0.04, "mean of all atoms": 0.04}, "gap_eV": {"r²SCAN+rVV10": 1.42, "HSE06-D3(BJ)": 1.85}, "dipole_e_Å": 0.08}, {"state": "the surface after the step", "is": "a minimum", "lengths_Å": {"Si46–H77": 1.5}, "stiff_vibrations_per_cm": [2146], "bonded_neighbours_Å": {"Si46": "H77 1.50, Si37 2.35, Si45 2.35, Si43 2.35", "H77": "Si46 1.50"}, "loewdin_charges_e": {"Si46": 0.15, "H77": -0.05, "mean of all atoms": 0.04}, "gap_eV": {"r²SCAN+rVV10": 1.42, "HSE06-D3(BJ)": 1.85}, "band_edges_from_the_vacuum_eV": {"r²SCAN+rVV10": {"highest_filled": -5.04, "lowest_empty": -3.62}, "HSE06-D3(BJ)": {"highest_filled": -5.27, "lowest_empty": -3.43}}, "dipole_e_Å": 0.0}, {"state": "the leaving gas", "is": "a molecule of GeH₃F", "lengths_Å": {"Ge72–F76": 1.74}, "stiff_vibrations_per_cm": [2166, 2182, 2183], "bonded_neighbours_Å": {"Ge72": "H74 1.52, H75 1.52, H73 1.52, F76 1.74", "F76": "Ge72 1.74"}, "loewdin_charges_e": {"Ge72": 0.92, "F76": -0.51, "mean of all atoms": 0.05}, "homo_lumo_gap_eV": {"r²SCAN+rVV10": 7.73, "HSE06-D3(BJ)": 8.43}}]}, "structures": {"about": "Positions in Å of the reacting groups and the atoms that hold them, with the vacuum along +z. The minima and saddles are r²SCAN+rVV10's. The slab is periodic in its plane, so two bonded atoms may be printed a cell apart.", "the path's start": "Si37 5.76 5.55 13.77; Si43 1.92 5.54 13.77; Si45 3.83 2.22 13.77; Si46 3.84 4.44 14.55; Ge72 3.86 4.37 16.93; H73 2.57 3.75 17.45; H74 5.03 3.52 17.41; H75 4.01 5.77 17.51; F76 3.97 0.31 17.52; H77 4.67 0.61 17.00", "the saddle": "Si37 5.77 5.55 13.79; Si43 1.92 5.55 13.79; Si45 3.84 2.21 13.74; Si46 3.84 4.43 14.52; Ge72 3.85 5.22 17.22; H73 2.56 5.21 18.01; H74 5.17 5.19 17.98; H75 3.85 6.51 16.37; F76 3.84 3.16 17.26; H77 3.84 3.70 16.09", "the path's end": "Si37 5.77 5.55 13.77; Si43 1.92 5.55 13.77; Si45 3.84 2.22 13.76; Si46 3.85 4.43 14.53; Ge72 3.86 6.03 18.84; H73 2.66 6.40 19.69; H74 5.19 6.26 19.56; H75 3.83 6.65 17.46; F76 3.76 4.30 18.60; H77 3.85 4.41 16.02"}, "run_times": ["relaxations with the learned potential PET-MAD and D3(BJ) (75 atoms): 32 s on 8 vCPUs (Intel Xeon).", "r²SCAN+rVV10 relaxation in our DFT code, with the learned potential PET-MAD choosing the steps, 9 runs (72 to 77 atoms): 23 to 75 s each on 16 vCPUs (AMD EPYC, AMD EPYC 9755, Intel Xeon).", "r²SCAN+rVV10 single point in our DFT code, with a search for lower electronic states, 12 runs (72 to 77 atoms): 53 to 102 s each on 16 vCPUs (AMD EPYC, Intel Xeon).", "search for the step's paths with the learned potential PET-MAD and D3(BJ) (77 atoms): 1,063 s on 16 vCPUs (AMD EPYC).", "starts for a second search with the learned potential PET-MAD and D3(BJ) (77 atoms): 163 s on 8 vCPUs (Intel Xeon).", "searches for saddles and their ends with a learned potential, and not DFT (77 atoms): 31 s on one shared H100.", "single points on a second search's paths with the learned potential PET-MAD and D3(BJ) (77 atoms): 35 s on 4 vCPUs (AMD EPYC).", "r²SCAN+rVV10 relaxation of a molecule in our DFT code, with the learned potential PET-MAD choosing the steps, 3 runs (2 to 5 atoms): 11 to 27 s each on 8 vCPUs (AMD EPYC, Intel Xeon).", "r²SCAN+rVV10 single point of a molecule in our DFT code, with a search for lower electronic states, 3 runs (2 to 5 atoms): 17 to 35 s each on 8 vCPUs (AMD EPYC, Intel Xeon).", "r²SCAN+rVV10 search for saddles and their ends in our DFT code, with the learned potential PET-MAD choosing the steps (77 atoms): 578 s on 16 vCPUs (AMD EPYC).", "search for the lowest product with the learned potential PET-MAD and D3(BJ) (77 atoms): 98 s on 16 vCPUs (AMD EPYC).", "first guesses at the step's saddles with the learned potential PET-MAD and D3(BJ) (77 atoms): 197 s on 16 vCPUs (AMD EPYC).", "relaxations with a learned potential, and not DFT (72 atoms): 4 s on one shared H100.", "checks of the proposed structures with the learned potential PET-MAD and D3(BJ) (77 atoms): 34 s on 8 vCPUs (AMD EPYC).", "rev-vdW-DF2 single point of a molecule in our DFT code, with a search for lower electronic states, 2 runs (2 to 5 atoms): 9 to 11 s each on 8 vCPUs (AMD EPYC).", "RPBE single point of a molecule in our DFT code, with a search for lower electronic states, 2 runs (2 to 5 atoms): 6 to 10 s each on 8 vCPUs (AMD EPYC).", "HSE06-D3(BJ) single point of a molecule in our DFT code, with a search for lower electronic states, 2 runs (2 to 5 atoms): 12 to 21 s each on 8 vCPUs (AMD EPYC).", "ωB97M-V single point of a molecule in our DFT code, with a search for lower electronic states, 2 runs (2 to 5 atoms): 30 to 43 s each on 8 vCPUs (AMD EPYC).", "rev-vdW-DF2 single point in our DFT code, with a search for lower electronic states (75 atoms): 38 s on 16 vCPUs (AMD EPYC).", "RPBE single point in our DFT code, with a search for lower electronic states (75 atoms): 25 s on 16 vCPUs (AMD EPYC).", "HSE06-D3(BJ) single point in our DFT code, with a search for lower electronic states (75 atoms): 14 s on one H200.", "ωB97M-V single point in our DFT code, with a search for lower electronic states (75 atoms): 44 s on one H200.", "rev-vdW-DF2 single points on 4 structures in our DFT code, with a search for lower electronic states (77 atoms): 235 s on 16 vCPUs (Intel Xeon).", "RPBE single points on 4 structures in our DFT code, with a search for lower electronic states (77 atoms): 121 s on 16 vCPUs (AMD EPYC).", "HSE06-D3(BJ) single points on 4 structures in our DFT code, with a search for lower electronic states (77 atoms): 53 s on one H200.", "ωB97M-V single points on 4 structures in our DFT code, with a search for lower electronic states (77 atoms): 149 s on one H200.", "r²SCAN+rVV10 force constants by finite differences in our DFT code, 5 runs (72 to 77 atoms): 167 to 643 s each on 16 vCPUs (AMD EPYC, Intel Xeon).", "r²SCAN+rVV10 force constants by finite differences in our DFT code, 2 runs (2 to 5 atoms): 25 to 89 s each on 8 vCPUs (AMD EPYC).", "single points of a molecule or a capped cluster in HSE06-D3(BJ), ωB97M-V, r²SCAN+rVV10, in a triple-zeta basis, in our DFT code, 7 runs (2 to 19 atoms): 3 to 30 s each on 8 vCPUs (AMD EPYC, AMD EPYC 9755, Intel Xeon).", "CCSD(T) of a molecule or a capped cluster in a triple-zeta basis, with MP2 in a quadruple-zeta one, in our DFT code, 4 runs (17 to 19 atoms): 51 to 77 s each on 16 vCPUs (AMD EPYC, AMD EPYC 9755, Intel Xeon).", "CCSD(T) of a molecule or a capped cluster in a triple-zeta basis, with MP2 in a quadruple-zeta one, in our DFT code, 3 runs (2 to 14 atoms): 4 to 49 s each on 8 vCPUs (AMD EPYC, Intel Xeon)."]}